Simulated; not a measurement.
{"formula": "PaGeSe", "space_group": "I4/mmm", "property": "magnetic ground state among collinear orders", "method": {"name": "r²SCAN", "program": "dft", "known_error": "On compounds of Ce, Yb and the actinides in our tests, it told rightly whether a magnet has a net moment or is an antiferromagnet in 29 of 41, and gave moments to 30 of 43 that have no magnetic order. Its competing phases and elements may have used any of our builds. Put on one zero, their energies agreed within 0.13 meV per atom in nine of ten, but about one magnetic run in fifty ended in another state."}, "notes": ["The moments are spins alone, and a site's is that within a sphere whose radius is about 0.4 of its atom's shortest bond.", "The values with spin–orbit coupling rest on a further run, with no atom moved and the spins started along c. All the others leave it out.", "Few compounds of Pa have been made, so a missing competing phase is likelier than usual.", "A partly filled 5f shell has several states in r²SCAN, and a calculation can end in one that is up to 0.1 eV per atom above the lowest, with another gap and another ranking of the magnetic orders. In our tests, r²SCAN's volumes for metals with moments on uranium, plutonium or americium ran from 6% too small to 15% too large.", "DFT can miss strong correlation in the 5f bands of protactinium, so the real states at the Fermi level may be quite different."], "caution": "Some of these results are doubtful; see the notes after them.", "structure": {"cell": {"a": 3.985, "c": 16.716}, "sites": [["Pa", "4e", 0, 0, 0.1313], ["Ge", "4c", 0, 0.5, 0], ["Se", "4e", 0, 0, 0.3145]], "relaxed_in": "r²SCAN", "starting_structure": "a calculated one from the Open Quantum Materials Database"}, "values": {"magnetic_order": "antiferromagnetic", "kind_of_order_is_decided_in_this_method": false, "net_moment_μB_per_formula_unit": 0.0, "site_moments_μB": {"Pa": [0.34, -0.34]}, "with_spin_orbit": {"sizes_of_spin_moments_μB": {"Pa": 0.14}}, "without_it_on_the_same_k_points": {"sizes_of_spin_moments_μB": {"Pa": 0.31}}, "list_of_orders": [{"order": "the ground state's order (spins opposed in half of the Pa–Pa pairs at 3.98 Å, none at 4.38 Å, 1/4 at 4.86 Å and half at 5.63 Å)", "energy_meV_per_magnetic_atom": -2.1}, {"order": "spins opposed in all of the Pa–Pa pairs at 3.98 Å, none at 4.38 Å, half at 4.86 Å and none at 5.63 Å", "energy_meV_per_magnetic_atom": -0.3}, {"order": "spins opposed in all of the Pa–Pa pairs at 3.98 Å, all at 4.38 Å, half at 4.86 Å and none at 5.63 Å", "energy_meV_per_magnetic_atom": -0.1}, {"order": "parallel spins (0.2 μB on Pa)", "energy_meV_per_magnetic_atom": 0}, {"order": "spins opposed in half of the Pa–Pa pairs at 3.98 Å, none at 4.38 Å, half at 4.86 Å and all at 5.63 Å", "energy_meV_per_magnetic_atom": 0.5}]}, "ground_state": {"method": "r²SCAN", "program": "dft", "energy_above_hull_meV_per_atom": 0}, "notes_on_the_results": {"notes": ["By their coarse meshes of k-points, the list's energies can be several meV off.", "The moments on protactinium are the spins alone, without the orbital moment, which opposes the spin and is usually as large or larger. The real moments on protactinium, and their order, may be quite different, and in many such metals they vanish.", "The magnetic order is undecided, since the lowest states are too close to rank with confidence. The values are for one of them. Spins are opposed in half of the Pa–Pa pairs at 3.99 Å and in none at 4.39 Å. The spins form (110) layers 2.8 Å apart, two up and two down. The pairs that Se bridges at over 140° are Pa–Se–Pa at 5.64 Å (144°), half opposed. DFT often gives a metal weak moments that the real one lacks, so this one's may not be real.", "This is the lowest state found from ten collinear starts. The list's distances and energies, per Pa, are from rougher runs with fewer k-points, on the structure relaxed from parallel spins. With the two compared states relaxed and with the full k-points, this state lies 2.4 meV per Pa below parallel spins. The list leaves out further states, from +0.9 up.", "Spin–orbit coupling takes the ground state's density of states at the Fermi level from 0.79 to 1.05 per eV per atom. So large a change may come from a sharp peak, and is then unreliable."]}}